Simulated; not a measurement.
{"formula": "La3Ni2Ru4", "space_group": "P-1", "property": "Mössbauer parameters", "of": {"nucleus": "99Ru"}, "method": {"name": "r²SCAN", "program": "dft", "known_error": "In our tests its isomer shifts missed 11 measured ones by 0.06 mm/s on average, of a range of 1.9."}, "notes": ["The parameters are for atoms at rest. Velocities are for the γ ray of 89.4 keV. The coupling is eQVzz, for the excited level's tabulated quadrupole moment Q of +231 mb (Stone, IAEA, INDC(NDS)-0833, 2021). A site's number counts its element's sites in the structure's order.", "The isomer shift is against Ru metal, from the density at the nucleus by a straight line that is fitted to the measured shifts of 11 sites. Four of those are complex ions, which we calculated in salts of our own choice. We haven't compared this nucleus's calculated couplings with measured ones.", "Where the asymmetry is near 1, the signs and Vzz's axis say little."], "caution": "Some of these results are doubtful; see the notes after them.", "values": {"sites": {"Ru1": {"isomer_shift_mm_per_s": 0.12, "quadrupole_coupling_mm_per_s": 0.63, "Vzz_1e21_V_per_m2": 8.1, "asymmetry": 0.97}, "Ru2": {"isomer_shift_mm_per_s": 0.11, "quadrupole_coupling_mm_per_s": -0.54, "Vzz_1e21_V_per_m2": -7.03, "asymmetry": 0.39, "Vzz_axis": "at 55° to its shortest bond (to Ru)"}, "Ru3": {"isomer_shift_mm_per_s": 0.15, "quadrupole_coupling_mm_per_s": -0.45, "Vzz_1e21_V_per_m2": -5.79, "asymmetry": 0.49, "Vzz_axis": "at 56° to its shortest bond (to Ru)"}, "Ru4": {"isomer_shift_mm_per_s": 0.11, "quadrupole_coupling_mm_per_s": -0.57, "Vzz_1e21_V_per_m2": -7.31, "asymmetry": 0.77, "Vzz_axis": "at 65° to its shortest bond (to Ru)"}, "Ru5": {"isomer_shift_mm_per_s": 0.06, "quadrupole_coupling_mm_per_s": -0.54, "Vzz_1e21_V_per_m2": -6.94, "asymmetry": 0.51, "Vzz_axis": "at 43° to its shortest bond (to Ru)"}}, "mean_isomer_shift_mm_per_s": 0.11}, "structure": {"cell": {"a": 5.319, "b": 5.418, "c": 13.002, "alpha": 89.06, "beta": 85.6, "gamma": 60.11}, "sites": [["La", "2i", 0.161, 0.1725, 0.5413], ["La", "2i", 0.1749, 0.1593, 0.7942], ["La", "2i", 0.4949, 0.5044, 0.8753], ["Ni", "1a", 0, 0, 0], ["Ni", "1c", 0, 0.5, 0], ["Ni", "2i", 0.3349, 0.8315, 0.3326], ["Ru", "1d", 0.5, 0, 0], ["Ru", "1h", 0.5, 0.5, 0.5], ["Ru", "2i", 0.1632, 0.6671, 0.6687], ["Ru", "2i", 0.1652, 0.1634, 0.1624], ["Ru", "2i", 0.3335, 0.333, 0.3317]], "relaxed_in": "r²SCAN", "starting_structure": "a guess, made by putting other elements into another crystal's structure, and relaxing or resizing it with learned potentials"}, "ground_state": {"method": "r²SCAN", "program": "dft", "energy_above_hull_meV_per_atom": 4, "magnetic_order": "none"}, "notes_on_the_results": {"notes": ["At Ru1 the asymmetry is so near 1 that the quadrupole coupling and Vzz have no sign.", "By Löwdin's projections, Ru1's d orbitals hold 7.38 electrons, and dxy + dx²−y² − (dxz + dyz)/2 − dz² is +0.01, with z along the axis of Vzz; Ru2's d orbitals hold 7.34 electrons, and dxy + dx²−y² − (dxz + dyz)/2 − dz² is +0.19, with z along the axis of Vzz; Ru4's d orbitals hold 7.36 electrons, and dxy + dx²−y² − (dxz + dyz)/2 − dz² is +0.07, with z along the axis of Vzz. These counts move charge from anions to cations, so they compare only between sites with like neighbours, and to about 0.03 electron. A positive imbalance makes Vzz more positive, but uneven p orbitals, which aren't counted, often outweigh it."]}, "run_times": {"this_property": ["r²SCAN single point with electric field gradients, 2 runs (18 atoms): 62 s (288 k-points) and 2.7 min (672 k-points) on 16 vCPUs (AMD EPYC).", "r²SCAN single point (18 atoms, 288 k-points): 92 s on 16 vCPUs (AMD EPYC).", "Together these used 84 vCPU-minutes."]}}